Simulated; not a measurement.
{"formula": "C6H10O6", "space_group": "C2", "property": "electric field gradients and quadrupole couplings", "method": {"name": "r²SCAN+rVV10", "program": "dft", "known_error": "In our tests on 74 crystals, 83 quadrupole couplings of various elements lay typically 10% from the measured ones, and within 25% four times in five, though small ones can be far off."}, "notes": ["The gradients are for atoms at rest. Vzz is the tensor's principal value of largest size. A coupling is the size of eQVzz/h, for the isotope's tabulated quadrupole moment Q (Stone, IAEA, INDC(NDS)-0833, 2021). A site's number counts its element's sites in the structure's order.", "Our tests had no ²H. Where water or a CH₃, NH₃ or NH₄ group turns, a measured coupling is an average, and can be far smaller.", "The remaining notes are on the crystal's structure and ground state.", "In a crystal of molecules, the gap in r²SCAN+rVV10 was typically 35 to 45% narrower than by G₀W₀ in our tests."], "caution": "Some of these results are doubtful; see the notes after them.", "structure": {"cell": {"a": 14.777, "b": 4.208, "c": 6.864, "beta": 117.64}, "sites": [["C", "4c", 0.0498, 0, 0.1073], ["C", "4c", 0.1122, 0.8133, 0.4695], ["C", "4c", 0.14, 0.9867, 0.0582], ["H", "4c", 0.0546, 0.2314, 0.186], ["H", "4c", 0.0871, 1.033, 0.5152], ["H", "4c", 0.1023, 0.6161, 0.5607], ["H", "4c", 0.1976, 0.2252, 0.8989], ["H", "4c", 0.1929, 0.8342, 0.5101], ["O", "4c", 0.0501, 0.7488, 0.242], ["O", "4c", 0.1328, 0.1988, 0.9125], ["O", "4c", 0.2115, 0.8026, 0.1529]], "relaxed_in": "r²SCAN+rVV10", "starting_structure": "a measured one from the Crystallography Open Database"}, "values": {"sites": {"C1": {"Vzz_1e21_V_per_m2": 3.05, "asymmetry": 0.64}, "C2": {"Vzz_1e21_V_per_m2": 4.22, "asymmetry": 0.04}, "C3": {"Vzz_1e21_V_per_m2": 4.05, "asymmetry": 0.79}, "H1": {"Vzz_1e21_V_per_m2": 2.4, "asymmetry": 0.07, "isotope": "2H", "quadrupole_coupling_size_MHz": 0.166, "highest_NQR_line_MHz": 0.127}, "H2": {"Vzz_1e21_V_per_m2": 2.69, "asymmetry": 0.09, "isotope": "2H", "quadrupole_coupling_size_MHz": 0.186, "highest_NQR_line_MHz": 0.144}, "H3": {"Vzz_1e21_V_per_m2": 2.77, "asymmetry": 0.09, "isotope": "2H", "quadrupole_coupling_size_MHz": 0.192, "highest_NQR_line_MHz": 0.148}, "H4": {"Vzz_1e21_V_per_m2": 2.38, "asymmetry": 0.11, "isotope": "2H", "quadrupole_coupling_size_MHz": 0.164, "highest_NQR_line_MHz": 0.128}, "H5": {"Vzz_1e21_V_per_m2": 2.68, "asymmetry": 0.07, "isotope": "2H", "quadrupole_coupling_size_MHz": 0.186, "highest_NQR_line_MHz": 0.143}, "O1": {"Vzz_1e21_V_per_m2": -19.2, "asymmetry": 0.93, "Vzz_axis": "at 89° to its shortest bond (to C)", "isotope": "17O", "quadrupole_coupling_size_MHz": 11.9, "highest_NQR_line_MHz": 3.18}, "O2": {"Vzz_1e21_V_per_m2": 12.8, "asymmetry": 0.24, "Vzz_axis": "at 42° to the line to its nearest atom, an H", "isotope": "17O", "quadrupole_coupling_size_MHz": 7.94, "highest_NQR_line_MHz": 2.36}, "O3": {"Vzz_1e21_V_per_m2": -13.3, "asymmetry": 0.32, "Vzz_axis": "at 86° to its shortest bond (to C)", "isotope": "17O", "quadrupole_coupling_size_MHz": 8.22, "highest_NQR_line_MHz": 2.42}}}, "ground_state": {"method": "r²SCAN+rVV10", "program": "dft", "energy_above_hull_meV_per_atom": 216, "magnetic_order": "none"}, "notes_on_the_results": {"notes": ["By Löwdin's projections, O1's p orbital along the axis of Vzz holds 1.89 electrons, and the two across it 1.43 each on average; O2's p orbital along the axis of Vzz holds 1.36 electrons, and the two across it 1.73 each on average; O3's p orbital along the axis of Vzz holds 1.80 electrons, and the two across it 1.49 each on average. These counts move charge from anions to cations, so they compare only between sites with like neighbours, and to about 0.03 electron. In our tests such counts followed large changes of a gradient, but not always those of about 10%.", "Where the asymmetry is near 1, Vzz's sign and axis say little.", "The remaining notes are on the crystal's structure and ground state.", "Its volume ends 7% smaller than in the measured structure from which it began. The calculation leaves out thermal and zero-point expansion."]}, "run_times": {"this_property": ["r²SCAN+rVV10 single point with electric field gradients (22 atoms, 192 k-points): 8 s on 16 vCPUs (AMD EPYC).", "r²SCAN+rVV10 single point (22 atoms, 192 k-points): 11 s on 16 vCPUs (Intel Xeon).", "Together these used 5.1 vCPU-minutes."]}}